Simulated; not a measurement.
{"formula": "PdSnSe", "space_group": "P2_13", "property": "electric field gradients and quadrupole couplings", "method": {"name": "r²SCAN", "program": "dft", "known_error": "In our tests on 74 crystals, 83 quadrupole couplings of various elements lay typically 10% from the measured ones, and within 25% four times in five, though small ones can be far off."}, "notes": ["The gradients are for atoms at rest. Vzz is the tensor's principal value of largest size.", "Spin–orbit coupling is left out, which can move the gradients at and beside Sn. In our tests it moved some heavy elements' by next to nothing, and Bi's in Bi₂Se₃ by over half."], "caution": "Some of these results are doubtful; see the notes after them.", "structure": {"cell": {"a": 6.331}, "sites": [["Pd", "4a", 0.0043, 0.0043, 0.0043], ["Sn", "4a", 0.3807, 0.3807, 0.3807], ["Se", "4a", 0.6249, 0.6249, 0.6249]], "relaxed_in": "r²SCAN", "starting_structure": "a calculated one, made by putting other elements into a structure from the Materials Project or the Crystallography Open Database and relaxing it with the learned potential PET-OMat"}, "values": {"sites": {"Pd": {"Vzz_1e21_V_per_m2": null}, "Sn": {"Vzz_1e21_V_per_m2": 15.5, "asymmetry": 0.0}, "Se": {"Vzz_1e21_V_per_m2": -1.24, "asymmetry": 0.0, "Vzz_axis": "along ⟨111⟩ (towards a neighbouring Sn)"}}}, "ground_state": {"method": "r²SCAN", "program": "dft", "energy_above_hull_meV_per_atom": 10, "magnetic_order": "none"}, "notes_on_the_results": {"notes": ["In 10²¹ V/m², Vzz comes out as −2.78 (asymmetry 0.00) at Pd. That isn't given as a value, since it's what is left of large parts that cancel, on which our codes have disagreed.", "Among the atoms of Se, Vzz lies along 4 different directions.", "By Löwdin's projections, Se's p orbital along the axis of Vzz holds 1.45 electrons, and the two across it 1.53 each on average. These counts move charge from anions to cations, so they compare only between sites with like neighbours, and to about 0.03 electron. In our tests an imbalance of under 0.2 electron followed the gradient poorly.", "At Sn, a coarser mesh of k-points may change the gradient by up to a quarter, or by 0.04 × 10²¹ V/m² where it is small.", "The remaining notes are on the crystal's structure and ground state.", "The crystal lies 10 meV per atom above another structure of this formula, one from our own calculations in space group Pca2_1.", "The ground state's bands, in r²SCAN, touch or overlap only slightly, and that functional can close a real gap."]}, "run_times": {"this_property": ["r²SCAN single point with electric field gradients, 2 runs (12 atoms): 35 s (432 k-points) and 46 s (686 k-points) on 4 vCPUs (Intel Xeon).", "r²SCAN single point (12 atoms, 432 k-points): 48 s on 4 vCPUs (Intel Xeon).", "Together these used 8.6 vCPU-minutes."]}}